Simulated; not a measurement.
{"formula": "LaMg3Ge2", "space_group": "C2/m", "property": "plasma frequency and Fermi velocity", "method": {"name": "r²SCAN", "program": "The DFT code and BoltzTraP2 26.3.1", "known_error": "In our tests on 28 metals, its plasma frequencies missed the measured ones by 13% in the median and were mostly too high, most of all in the magnets Fe and FeSn, at 1.7 and 2.6 times the measured."}, "notes": ["BoltzTraP2 interpolated the bands from 5193 irreducible k-points. The sums over the Fermi surface are at 300 K, without spin–orbit coupling. The plasma frequency is Drude's, unscreened. All electrons are taken to have one mean free path λ, which isn't calculated. Correlations that make electrons heavier are left out."], "values": {"plasma_frequency_eV": 2.86, "rms_fermi_velocity_1e5_m_per_s": 4.2, "resistivity_times_mean_free_path_1e-16_ohm_m2": 27.8, "lowest_plasma_frequency_eV": 2.43, "highest_plasma_frequency_eV": 3.29, "resistivity_times_mean_free_path_along_best_axis_1e-16_ohm_m2": 21.6, "resistivity_times_mean_free_path_along_worst_axis_1e-16_ohm_m2": 38.3}, "structure": {"cell": {"a": 16.605, "b": 4.393, "c": 8.331, "beta": 117.43}, "sites": [["La", "4i", 0.1457, 0, 0.0623], ["Mg", "4i", 0.0492, 0, 0.3776], ["Mg", "4i", 0.3133, 0, 0.5511], ["Mg", "4i", 0.4015, 0, 0.3095], ["Ge", "4i", 0.204, 0, 0.7182], ["Ge", "4i", 0.4845, 0, 0.8362]], "relaxed_in": "r²SCAN", "starting_structure": "a calculated one from the Alexandria database"}, "ground_state": {"method": "r²SCAN", "program": "dft", "energy_above_hull_meV_per_atom": 86, "magnetic_order": "none"}, "notes_on_the_results": {"notes": ["The plasma frequency is 3.29 eV at 11° from c, 2.80 along b and 2.43 at 11° from the normal to the bc plane, with a root mean square of 2.86. On their own k-mesh, these sums have 0.40 states per eV and atom at the Fermi level.", "The resistivity times λ is 21.6 × 10⁻¹⁶ Ω m² at 14° from c, 28.0 along b and 38.3 at 14° from the normal to the bc plane, with a harmonic mean of 27.8."]}, "run_times": {"this_property": ["r²SCAN single point with band energies, 11 runs (12 atoms, 200 k-points): from 13 s (bands at 85 k-points) to 82 s (bands at 1,690 k-points) on 16 vCPUs (AMD EPYC), summing to 6.8 min.", "BoltzTraP2, band interpolation and Boltzmann transport, 4 runs (12 atoms, 5 bands): from 2 s (85 irreducible k-points) to 10 s (1,690 irreducible k-points) on 4 vCPUs (Intel Xeon), summing to 17 s.", "BoltzTraP2, band interpolation and Boltzmann transport (12 atoms, 5 bands, 5,193 irreducible k-points): 64 s on 32 vCPUs (AMD EPYC).", "Together these used 2.4 vCPU-hours."]}}